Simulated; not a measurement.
{"formula": "AlSbO3", "space_group": "R-3", "property": "electric field gradients and quadrupole couplings", "method": {"name": "r²SCAN+rVV10", "program": "dft", "known_error": "In our tests on 74 crystals, 83 quadrupole couplings of various elements lay typically 10% from the measured ones, and within 25% four times in five, though small ones can be far off."}, "notes": ["The gradients are for atoms at rest. Vzz is the tensor's principal value of largest size. A coupling is the size of eQVzz/h, for the isotope's tabulated quadrupole moment Q (Stone, IAEA, INDC(NDS)-0833, 2021).", "Spin–orbit coupling is left out, which can move the gradients at and beside Sb. In our tests it moved some heavy elements' by next to nothing, and Bi's in Bi₂Se₃ by over half.", "The remaining notes are on the crystal's structure and ground state.", "The gap in r²SCAN+rVV10 is typically 20 to 30% too narrow, by our tests."], "caution": "The crystal's structure or ground state is in some doubt; see the notes after the results.", "values": {"sites": {"Al": {"Vzz_1e21_V_per_m2": 0.32, "asymmetry": 0.0, "isotope": "27Al", "quadrupole_coupling_size_MHz": 1.13, "highest_NQR_line_MHz": 0.34}, "Sb": {"Vzz_1e21_V_per_m2": -37.7, "asymmetry": 0.0, "Vzz_axis": "along c", "isotope": "121Sb", "quadrupole_coupling_size_MHz": 495, "highest_NQR_line_MHz": 148}, "O": {"Vzz_1e21_V_per_m2": 8.72, "asymmetry": 0.56, "isotope": "17O", "quadrupole_coupling_size_MHz": 5.4, "highest_NQR_line_MHz": 1.54}}}, "structure": {"cell": {"a": 4.869, "c": 20.296}, "sites": [["Al", "6c", 0, 0, 0.1667], ["Sb", "6c", 0, 0, 0.4013], ["O", "18f", 0.0003, 0.3528, 0.5511]], "relaxed_in": "r²SCAN+rVV10", "starting_structure": "a calculated one from the Alexandria database"}, "ground_state": {"method": "r²SCAN+rVV10", "program": "dft", "energy_above_hull_meV_per_atom": 1, "magnetic_order": "none"}, "notes_on_the_results": {"notes": ["By Löwdin's projections, Sb's p orbital along the axis of Vzz holds 0.94 electrons, and the two across it 0.50 each on average. These counts move charge from anions to cations, so they compare only between sites with like neighbours, and to about 0.03 electron. In our tests such counts followed large changes of a gradient, but not always those of about 10%.", "The remaining notes are on the crystal's structure and ground state.", "Learned potentials relaxed some other structures of this formula and put them higher, and DFT didn't calculate them, so one may still be lower."]}, "run_times": {"this_property": ["r²SCAN+rVV10 single point with electric field gradients (10 atoms, 320 k-points): 12 s on 4 vCPUs (AMD EPYC).", "r²SCAN+rVV10 single point (10 atoms, 320 k-points): 16 s on 4 vCPUs (AMD EPYC).", "Together these used 1.9 vCPU-minutes."]}}